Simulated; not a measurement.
{"formula": "Cs3KTl2Br6", "space_group": "C2/m", "property": "band gap", "method": {"name": "HSE06, without phonons or spin–orbit coupling, but for the values that name the coupling", "program": "dft", "known_error": "In our tests on ten halides of Tl or Pb, HSE06 without spin–orbit coupling missed the measured gap by 0.3 eV on average, either way."}, "notes": ["HSE06's band edges were sought on its k-mesh, at points where the ground state's bands lie at or near their edges, and where its own levels pointed to a narrower gap. So a place that symmetry doesn't fix is usually taken from those bands, and is only rough.", "The change that spin–orbit coupling makes to the gap is from HSE06 made self-consistent with it.", "In our tests on five halides of Tl or Pb, HSE06's gap with the coupling was 0.4 to 1.0 eV narrower than the measured one.", "Coordinates of k are in the reciprocal axes of the conventional cell."], "values": {"band_gap_eV": 4.41, "gap_type": "indirect, but nearly direct", "valence_top_at": "near k = (0.1, 0, −0.21)", "conduction_bottom_at": "zone-boundary point k = (0, 0, 0.5)", "least_direct_gap_eV": 4.42, "least_direct_gap_at": "zone-boundary point k = (0, 0, 0.5)", "band_gap_with_spin_orbit_eV": 4.18, "least_direct_gap_with_spin_orbit_eV": 4.2}, "structure": {"cell": {"a": 8.433, "b": 14.591, "c": 8.456, "beta": 109.38}, "sites": [["Cs", "2a", 0, 0, 0], ["Cs", "4g", 0, 0.3306, 0], ["K", "2d", 0, 0.5, 0.5], ["Tl", "4h", 0, 0.1658, 0.5], ["Br", "4i", 0.2463, 0, 0.7266], ["Br", "8j", 0.2388, 0.3352, 0.7229]], "relaxed_in": "r²SCAN+rVV10", "starting_structure": "a calculated one from the Alexandria database"}, "ground_state": {"method": "r²SCAN+rVV10", "program": "dft", "energy_above_hull_meV_per_atom": 41, "band_gap_eV": 3.86, "band_gap_with_spin_orbit_eV": 3.63, "magnetic_order": "none"}, "notes_on_the_results": {"notes": ["At their nearest, the two edges' k-points lie 0.26 Å⁻¹ apart."]}, "run_times": {"this_property": ["HSE06 single point with band energies, 2 runs (12 atoms): 10 s (8 k-points, bands at 3 k-points) and 22 s (18 k-points, bands at 5 k-points) on 16 vCPUs.", "HSE06+SOC single point with band energies (12 atoms, 8 k-points, bands at 3 k-points): 81 s on 16 vCPUs (Intel Xeon).", "Together these used 30 vCPU-minutes."]}}